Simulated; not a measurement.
{"material": "amorphous SiO₂/largely crystalline HfO₂ with an oxide layer of 50% Al and 50% Dy", "family": "dipole layers between amorphous silica and largely crystalline hafnia", "design": {"dopant": "Al", "codopant": "Dy", "share": 50}, "added_cations_1e14_per_cm2": {"Al": 3.63, "Dy": 3.63}, "method": "Learned potentials made this structure. NEP89 quenched the two films, and PET-MAD relaxed them, and then, with every mass set to 25 u, melted the middle of the stack at 5000 K, held it at 3200 K for 4.5 ps, cooled it to 1400 K in 9 ps and then to 100 K, and relaxed it. r²SCAN in our DFT code at 500 eV (PAW, Γ point, dipole correction) then relaxed it for up to 12 steps, towards 0.12 eV/Å. Atoms tagged 0 stayed where the potentials put them, and those tagged 2 moved as one body. The undoped stacks' and crystalline oxides' values were calculated beforehand in our DFT code, with the same PAW files. A threshold shift is the vacuum step of a blank, which is the same stack with a layer of HfO₂, less this stack's. The learned potential is poor for open 4f shells, so it melted Y in place of Dy, and only the DFT relaxation tells the two apart. There Dy is trivalent, with its 4f electrons held in the core, so their levels are left out of the gap.", "check_against_measurements": "This method missed its check: for six elements, differences between mean shifts were 0.32 V off, where 0.25 was allowed and predicting no change gives 0.44. That supports a large change's direction, and not its size. The other quantities are unchecked. Measured with Al alone, in other stacks: +40 mV for each 10¹⁴/cm² (Suarez-Segovia et al., IEEE Electron Device Letters), and +0.12 V for 0.56 nm of its oxide (Zheng et al., IEEE Transactions on Electron Devices, 2022). Measured with Dy alone, in other stacks: about −0.25 V from a 1 nm cap, of which an unknown share reached the interface (Van Elshocht et al., Journal of Vacuum Science and Technology B 27, 209, 2009).", "limits": "There is no silicon channel, gate metal or fixed charge, and the layer was put at the interface by hand. The potentials have no explicit long-range electrostatics. PET-MAD's energies favour large dipoles more than r²SCAN's do, so it probably exaggerates differences between layers. The slab's free faces can set its gap. The melt's height is fixed by an assumed volume for each oxide, which the added thickness mostly repeats.", "note": "This is one small glass. Its step scatters from glass to glass by 0.6 to 1.2 V, depending on the layer, so only the mean of many is a prediction. A state's shares are as our DFT code divides it among the atoms, and another division would give other shares.", "caution": "Some of these results are doubtful; see the notes after them.", "zero_of_the_shifts": "The blank only adds HfO₂ to HfO₂, which should shift nothing, yet its vacuum step lies 0.26 ± 0.05 V from that of the stack with no layer, for an unknown cause. So the zero of these shifts is unsure by about that much, and those from the blank were mostly more negative than the measured ones. This layer's mean shift is negative from the blank and positive from the stack with no layer, so the calculation doesn't show which way it moves a threshold.", "threshold_shift_of_all_cells_V": {"mean": -0.203, "standard_error": 0.077, "cells": 127, "mean_from_the_stack_with_no_layer": 0.067}, "r2SCAN": {"vacuum_step_hafnia_less_silica_eV": -1.189, "slab_gap_eV": 4.312, "highest_filled_state_shares": {"O": 0.95, "Si": 0.0, "Hf": 0.05, "Dy": 0.0, "Al": 0.0}, "lowest_empty_state_shares": {"O": 0.39, "Si": 0.0, "Hf": 0.61, "Dy": 0.0, "Al": 0.0}, "threshold_shift_V": -0.491, "largest_force_left_eV_per_angstrom": 0.594, "dopants": {"Al": {"effective_coordination_number": 4.02, "oxygen_bond_angstrom": 1.774, "share_of_its_oxygens_on_Si": 0.38, "share_of_its_oxygens_on_Hf": 0.62}, "Dy": {"effective_coordination_number": 4.95, "oxygen_bond_angstrom": 2.235, "share_of_its_oxygens_on_Si": 0.56, "share_of_its_oxygens_on_Hf": 0.67}}, "Si_O_Si_bridges": 40, "oxygens_on_one_Si": 16, "O_O_bonds": 0}, "structure_from_the_learned_potentials": {"cell_angstrom": [10.5, 10.5, 29.0], "elements": "O O Si O O Si O Si Si O O O Si O O O O O O O O O O Si O O O O O Si Si O Si Si O O O O Si O O O O Si Si O Si Si Si O O Si Si O Si O O O Si O O O Si O Si O O Si O O O Si O O Hf O O O Hf O Hf O O O O O O Hf O O Hf O O O O O Hf O Hf O Hf O Hf O Hf Hf O Hf Hf Hf O Hf O O Hf O O Hf O Hf O Hf O O O O O O O O Hf Hf O Hf O O O O Hf O Hf O O O Dy O Dy O O Al O O Dy O O O Al O Al O O Al Dy O", "tags": "10111001000001111011110001100110010111100010001010000010110100100001101012122121121112211211112112221122221222212121212211221221111211122221121211111111111111111111", "positions_angstrom": [[8.124, 5.053, 11.161], [4.267, 9.809, 8.792], [3.069, 1.583, 11.611], [10.22, 3.283, 13.67], [0.737, 4.384, 11.569], [1.011, 0.326, 6.745], [6.202, 9.382, 6.872], [9.094, 10.442, 14.793], [4.406, 6.244, 7.214], [1.91, 1.123, 5.643], [3.037, 5.492, 7.604], [6.726, 3.792, 5.184], [10.164, 8.204, 6.632], [1.222, 6.423, 9.866], [9.962, 1.995, 11.284], [2.869, 1.192, 10.054], [7.493, 2.616, 11.792], [7.624, 4.59, 7.602], [2.304, 9.295, 10.604], [8.174, 9.093, 15.13], [4.197, 2.733, 11.661], [7.233, 7.467, 11.887], [8.337, 10.475, 7.862], [10.288, 6.881, 9.174], [7.386, 8.302, 8.911], [1.847, 3.913, 9.315], [0.134, 10.138, 15.078], [5.408, 3.419, 7.466], [9.9, 5.67, 8.168], [3.114, 9.12, 12.052], [6.887, 4.076, 11.336], [10.489, 1.35, 7.45], [3.357, 1.663, 6.17], [1.749, 5.028, 10.479], [8.288, 2.269, 6.53], [1.755, 2.076, 12.374], [3.254, 5.193, 11.1], [3.49, 4.393, 13.561], [8.556, 6.536, 11.702], [9.252, 4.658, 5.68], [2.946, 2.609, 7.451], [0.332, 9.541, 6.019], [3.652, 0.253, 12.418], [2.288, 4.052, 7.779], [7.985, 3.82, 6.212], [8.599, 2.178, 9.166], [8.49, 1.729, 10.716], [4.647, 9.438, 7.251], [2.75, 10.241, 9.349], [0.233, 6.815, 5.997], [1.908, 10.267, 7.969], [6.268, 4.406, 8.455], [8.918, 1.454, 7.769], [4.84, 5.424, 5.848], [4.132, 4.297, 12.12], [10.433, 8.205, 8.246], [10.016, 7.007, 15.998], [6.267, 3.75, 9.891], [7.622, 9.087, 7.526], [9.405, 7.164, 10.486], [4.16, 0.255, 6.398], [5.475, 5.844, 8.422], [0.371, 2.935, 12.269], [4.175, 7.852, 7.004], [10.364, 5.351, 6.635], [8.543, 8.26, 6.473], [1.026, 4.237, 6.778], [1.055, 6.775, 16.474], [4.42, 8.265, 11.744], [4.233, 2.712, 5.254], [7.592, 0.384, 10.966], [5.255, 3.833, 5.869], [8.172, 8.111, 19.986], [6.768, 0.766, 23.756], [1.56, 2.514, 19.52], [6.771, 4.265, 23.766], [1.517, 0.764, 23.756], [8.214, 0.234, 19.567], [2.812, 9.506, 23.387], [0.243, 0.715, 20.033], [3.429, 4.663, 15.455], [9.538, 2.514, 21.997], [7.206, 2.18, 17.919], [2.866, 0.194, 15.466], [4.35, 6.346, 15.885], [9.209, 7.766, 23.808], [6.816, 6.012, 21.804], [9.64, 4.651, 18.435], [3.003, 3.0, 16.253], [6.813, 9.516, 21.799], [1.971, 5.992, 19.679], [5.643, 0.827, 20.125], [0.261, 4.476, 20.126], [5.627, 7.703, 20.143], [6.817, 2.522, 21.802], [2.619, 1.333, 18.387], [6.658, 2.228, 15.973], [1.565, 6.01, 21.804], [2.815, 2.51, 23.39], [6.769, 7.767, 23.757], [6.632, 9.515, 19.69], [5.597, 4.285, 20.179], [8.064, 9.512, 23.382], [4.285, 9.508, 21.997], [0.151, 0.764, 22.282], [8.065, 2.512, 23.386], [0.468, 7.69, 20.164], [8.065, 6.013, 23.389], [2.813, 6.008, 23.391], [0.15, 7.763, 22.283], [3.958, 7.76, 23.814], [8.406, 7.992, 16.887], [3.963, 4.258, 23.816], [8.508, 6.374, 18.201], [5.399, 7.76, 22.286], [2.688, 4.17, 19.478], [4.287, 6.01, 22.003], [6.599, 2.675, 19.77], [1.516, 7.76, 23.759], [0.154, 4.263, 22.286], [8.063, 4.226, 19.59], [9.865, 9.288, 19.767], [9.209, 0.76, 23.807], [9.536, 9.514, 21.991], [6.546, 8.689, 17.77], [3.957, 0.755, 23.809], [1.567, 2.52, 21.803], [5.983, 5.924, 17.964], [3.315, 7.06, 18.629], [5.097, 8.851, 15.374], [4.768, 7.475, 17.376], [5.404, 4.262, 22.29], [0.079, 2.856, 18.091], [4.736, 0.041, 14.519], [0.836, 6.003, 17.937], [4.29, 2.512, 22.003], [1.563, 9.511, 21.8], [9.213, 4.261, 23.81], [5.399, 0.76, 22.284], [9.651, 9.367, 17.771], [7.04, 6.211, 19.713], [1.52, 4.262, 23.764], [6.181, 1.558, 14.081], [9.537, 6.013, 22.0], [6.58, 7.881, 14.002], [1.524, 5.52, 15.5], [9.795, 5.074, 14.726], [2.304, 8.847, 13.414], [8.476, 1.094, 15.837], [7.159, 0.781, 12.776], [8.496, 4.286, 16.495], [5.04, 1.101, 16.345], [9.258, 1.147, 17.892], [9.159, 6.368, 13.168], [8.757, 0.458, 13.333], [5.822, 4.023, 15.85], [1.708, 9.403, 15.016], [1.904, 8.115, 16.248], [6.923, 5.214, 16.585], [6.146, 9.829, 12.995], [5.714, 4.717, 12.241], [3.266, 1.39, 16.785], [6.283, 8.949, 10.653], [7.29, 6.659, 15.672]]}, "structure_after_r2SCAN": {"cell_angstrom": [10.5, 10.5, 29.0], "elements": "O O Si O O Si O Si Si O O O Si O O O O O O O O O O Si O O O O O Si Si O Si Si O O O O Si O O O O Si Si O Si Si Si O O Si Si O Si O O O Si O O O Si O Si O O Si O O O Si O O Hf O O O Hf O Hf O O O O O O Hf O O Hf O O O O O Hf O Hf O Hf O Hf O Hf Hf O Hf Hf Hf O Hf O O Hf O O Hf O Hf O Hf O O O O O O O O Hf Hf O Hf O O O O Hf O Hf O O O Dy O Dy O O Al O O Dy O O O Al O Al O O Al Dy O", "tags": "10111001000001111011110001100110010111100010001010000010110100100001101012122121121112211211112112221122221222212121212211221221111211122221121211111111111111111111", "positions_angstrom": [[8.317, 4.958, 11.444], [4.267, 9.809, 8.792], [3.164, 1.636, 11.566], [10.362, 3.394, 13.687], [0.896, 4.479, 11.616], [1.011, 0.326, 6.745], [6.202, 9.382, 6.872], [9.51, 10.536, 14.819], [4.406, 6.244, 7.214], [1.91, 1.123, 5.643], [3.037, 5.492, 7.604], [6.726, 3.792, 5.184], [10.164, 8.204, 6.632], [1.245, 6.468, 9.84], [10.047, 2.135, 11.278], [2.93, 1.26, 10.004], [7.544, 2.554, 11.768], [7.624, 4.59, 7.602], [2.277, 9.402, 10.621], [8.675, 9.267, 15.447], [4.243, 2.828, 11.605], [7.249, 7.377, 11.921], [8.337, 10.475, 7.862], [10.288, 6.881, 9.174], [7.386, 8.302, 8.911], [1.84, 3.937, 9.315], [0.573, 10.348, 14.99], [5.408, 3.419, 7.466], [9.9, 5.67, 8.168], [3.248, 9.221, 11.967], [7.0, 4.058, 11.393], [10.489, 1.35, 7.45], [3.357, 1.663, 6.17], [1.835, 5.094, 10.442], [8.288, 2.269, 6.53], [1.842, 2.096, 12.356], [3.377, 5.272, 10.951], [3.534, 4.604, 13.441], [8.616, 6.53, 11.769], [9.252, 4.658, 5.68], [2.946, 2.609, 7.451], [0.332, 9.541, 6.019], [3.825, 0.321, 12.31], [2.288, 4.052, 7.779], [7.985, 3.82, 6.212], [8.599, 2.178, 9.166], [8.603, 1.748, 10.714], [4.647, 9.438, 7.251], [2.77, 10.29, 9.341], [0.233, 6.815, 5.997], [1.908, 10.267, 7.969], [6.268, 4.406, 8.455], [8.918, 1.454, 7.769], [4.84, 5.424, 5.848], [4.214, 4.398, 12.03], [10.433, 8.205, 8.246], [10.379, 7.206, 16.163], [6.425, 3.838, 9.91], [7.622, 9.087, 7.526], [9.407, 7.108, 10.499], [4.16, 0.255, 6.398], [5.475, 5.844, 8.422], [0.498, 3.019, 12.279], [4.175, 7.852, 7.004], [10.364, 5.351, 6.635], [8.543, 8.26, 6.473], [1.026, 4.237, 6.778], [1.432, 6.948, 16.483], [4.474, 8.346, 11.492], [4.233, 2.712, 5.254], [7.846, 0.328, 10.98], [5.255, 3.833, 5.869], [9.035, 8.62, 19.525], [7.593, 0.883, 23.779], [2.267, 2.731, 19.524], [7.596, 4.383, 23.788], [2.342, 0.881, 23.779], [8.821, 0.725, 19.55], [3.637, 9.624, 23.41], [1.033, 0.951, 20.106], [3.541, 4.823, 15.34], [10.363, 2.631, 22.02], [7.706, 2.346, 17.787], [3.287, 0.255, 15.434], [4.746, 6.197, 15.911], [10.034, 7.883, 23.831], [7.641, 6.13, 21.827], [10.341, 4.826, 18.513], [3.708, 3.075, 16.058], [7.638, 9.633, 21.822], [2.709, 6.192, 19.656], [6.302, 0.909, 20.17], [1.043, 4.618, 20.16], [6.525, 7.765, 20.204], [7.642, 2.639, 21.825], [3.221, 1.523, 18.329], [7.099, 2.214, 15.865], [2.39, 6.127, 21.827], [3.64, 2.627, 23.413], [7.594, 7.884, 23.78], [7.33, 9.666, 19.705], [6.407, 4.297, 20.198], [8.889, 9.63, 23.405], [5.11, 9.626, 22.02], [0.976, 0.881, 22.305], [8.89, 2.629, 23.409], [1.242, 7.905, 20.158], [8.89, 6.13, 23.412], [3.638, 6.125, 23.414], [0.975, 7.88, 22.306], [4.783, 7.877, 23.837], [8.98, 8.218, 17.328], [4.788, 4.375, 23.839], [9.018, 6.437, 18.455], [6.224, 7.877, 22.309], [3.42, 4.384, 19.382], [5.112, 6.127, 22.026], [7.443, 2.579, 19.756], [2.341, 7.877, 23.782], [0.978, 4.38, 22.31], [8.845, 4.136, 19.612], [10.776, 9.598, 19.724], [10.034, 0.877, 23.83], [10.361, 9.631, 22.014], [7.048, 8.871, 17.823], [4.782, 0.872, 23.832], [2.392, 2.637, 21.826], [6.511, 5.828, 17.954], [4.046, 7.265, 18.604], [5.6, 8.756, 15.425], [5.44, 7.451, 17.235], [6.229, 4.379, 22.313], [0.78, 3.035, 18.1], [5.131, -0.063, 14.561], [1.48, 6.216, 17.963], [5.114, 2.63, 22.026], [2.388, 9.628, 21.823], [10.038, 4.378, 23.833], [6.224, 0.877, 22.307], [10.414, 9.747, 17.739], [7.466, 5.958, 19.736], [2.345, 4.38, 23.787], [6.511, 1.449, 14.05], [10.362, 6.13, 22.023], [7.388, 7.993, 14.154], [1.71, 5.65, 15.478], [10.086, 5.245, 14.726], [2.584, 8.898, 13.394], [8.979, 1.334, 15.71], [7.414, 0.669, 12.743], [9.298, 4.54, 16.654], [5.5, 1.04, 16.325], [9.852, 1.443, 17.751], [9.2, 6.661, 13.279], [8.989, 0.232, 13.321], [6.854, 4.096, 15.58], [2.082, 9.514, 14.976], [2.319, 8.218, 16.159], [7.607, 5.252, 16.648], [6.389, 9.724, 12.992], [5.802, 4.736, 12.219], [3.788, 1.474, 16.711], [6.38, 8.916, 10.709], [7.768, 6.863, 15.973]]}, "notes_on_the_results": {"known_limit": "Where our DFT code holds a lanthanide's 4f shell in the core, it uses pslibrary's PAW files with an added f projector. That projector was set by agreement with VASP, so a repeat in VASP isn't wholly independent. "}, "run_times": ["melt and quench of 2 cells with the learned potential PET-MAD, 64 runs (164 atoms): 2,225 to 6,183 s each on 4 vCPUs (AMD EPYC, Intel Xeon).", "r²SCAN relaxation in our DFT code, 128 runs (164 atoms): 113 to 864 s each on 16 vCPUs (AMD EPYC, Intel Xeon).", "HSE06 single point in our DFT code, 4 runs (164 atoms): 510 to 821 s each on 16 vCPUs (AMD EPYC, Intel Xeon)."]}